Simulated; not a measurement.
{"formula": "Mg2Sc3VS8", "space_group": "R-3m", "property": "relaxed structure and formation energy", "method": {"name": "r²SCAN", "program": "dft", "known_error": "On compounds other than oxides and halides in our tests, it missed measured formation enthalpies by 0.06 eV per atom and volumes by 1.6% on average. Its competing phases and elements may have used one too. Put on one zero, their energies agreed within 0.13 meV per atom in nine of ten, but about one magnetic run in fifty ended in another state."}, "notes": ["A learned potential took the relaxation's first steps, and DFT finished it. No distortion of lower symmetry was looked for, except any that an order of spins or orbitals brings, so the crystal may be unstable against one.", "The hull is built from a list of measured and predicted phases of these elements, in the same method. Most of those were relaxed by a learned potential and then loosely by DFT, which in a few left the potential's cell as it was.", "In our tests the cohesive energies of 22 transition metals missed by 0.4 eV per atom on average, and a compound carries its elements' errors in proportion.", "A label such as S1 counts that element's sites, in the structure's order.", "Our list of phases has no other structure of this formula, so none was compared.", "The relaxed crystal is itself among the listed phases, one from the Materials Project.", "Its gap is called direct or indirect in the zone of the magnetic cell, which is twice as large as the crystal's primitive cell and folds its bands.", "r²SCAN can choose the wrong magnetic order, or give one to a crystal that really has none."], "caution": "Some of these results are doubtful; see the notes after them.", "values": {"formation_energy_eV_per_atom": -1.862, "energy_above_hull_meV_per_atom": 25, "cohesive_energy_eV_per_atom": 4.99, "band_gap_eV": 0.66, "gap_is_direct": false, "least_direct_gap_eV": 0.76, "density_g_per_cm3": 2.77, "volume_Å3_per_atom": 21.04, "magnetic_order": "antiferromagnetic", "kind_of_order_is_decided_in_this_method": true, "net_moment_μB_per_formula_unit": 0.0, "dimensions_of_bonding": 3, "is_polar": false, "nearest_neighbours_Å": {"Mg–S": 2.42, "V–S": 2.49, "Sc–S": 2.56}, "neighbours": {"Mg": "4 S (1 at 2.42 and 3 at 2.45 Å) [MgS₄ tetrahedron]", "Sc": "6 S (2 at 2.56 and 4 at 2.58 Å) [ScS₆ octahedron, angles 84 to 96°]", "V": "6 S at 2.49 Å [VS₆ octahedron]", "S1": "1 Mg at 2.42 Å and 3 Sc at 2.56 Å", "S2": "1 Mg at 2.45 Å, 1 V at 2.49 Å and 2 Sc at 2.58 Å"}, "shortest_distances_of_other_pairs_Å": {"Sc–V": 3.72, "Sc–Sc": 3.74}, "lowest_mixture_of_other_formulas": [{"formula": "MgSc2S4", "space_group": "Fd-3m", "share_of_atoms": 0.75, "formation_energy_eV_per_atom": -2.062, "structure_is_from": "the Materials Project"}, {"formula": "V5S8", "space_group": "C2/m", "share_of_atoms": 0.116, "formation_energy_eV_per_atom": -1.2, "structure_is_from": "the Materials Project"}, {"formula": "MgS", "space_group": "Fm-3m", "share_of_atoms": 0.071, "formation_energy_eV_per_atom": -1.677, "structure_is_from": "the Materials Project"}, {"formula": "V3S4", "space_group": "C2/m", "share_of_atoms": 0.062, "formation_energy_eV_per_atom": -1.304, "structure_is_from": "the Materials Project"}], "energy_above_that_mixture_meV_per_atom": 25}, "structure": {"cell": {"a": 7.487, "c": 18.202}, "sites": [["Mg", "6c", 0, 0, 0.3749], ["Sc", "9d", 0.5, 0, 0.5], ["V", "3a", 0, 0, 0], ["S", "6c", 0, 0, 0.2422], ["S", "18h", 0.1532, 0.8468, 0.0825]], "relaxed_in": "r²SCAN", "before_relaxation": {"source": "a calculated one from the Materials Project", "space_group": "R-3m", "cell": {"a": 7.52, "c": 18.217}, "sites": [["Mg", "6c", 0, 0, 0.3752], ["Sc", "9d", 0.5, 0, 0.5], ["V", "3a", 0, 0, 0], ["S", "6c", 0, 0, 0.2422], ["S", "18h", 0.1529, 0.8471, 0.0822]]}}, "notes_on_the_results": {"notes": ["Through its 4 S, Mg shares corners with 9 Sc and 3 V. Through its 6 S, Sc shares edges with 4 Sc and 2 V, and corners with 6 Mg. Through its 6 S, V shares edges with 6 Sc, and corners with 6 Mg.", "The formation energy is relative to hcp Mg, hcp Sc (ferromagnetic in r²SCAN, unlike the real metal; the moments lower that metal by about 40 meV per Sc atom), bcc V and orthorhombic S₈.", "In its magnetic order, a distortion strains the crystal by up to 0.4% and shifts atoms by up to 0.01 Å, which is averaged out in the structure that is given. Before that averaging, V has 6 S (4 at 2.48 and 2 at 2.51 Å).", "Without a U, the gap in r²SCAN of a compound with moments on an open d shell can be several times too narrow."]}, "run_times": {"relaxation_and_ground_state": ["The learned potential PET-OMat, first guess at the structure, which DFT may not use (14 atoms): 14 s on 4 vCPUs (AMD EPYC).", "r²SCAN single point, 2 runs (14 atoms, spin-polarised): 13 s (3×3×3 k-mesh) and 14 s (4×4×4 k-mesh, light settings) on 4 vCPUs (AMD EPYC).", "r²SCAN single point, 4 runs (spin-polarised): from 14 s (14 atoms, 196 k-points, light settings) to 20 s (14 atoms, 7×7×7 k-mesh) on 16 vCPUs (AMD EPYC), summing to 68 s.", "r²SCAN relaxation (14 atoms, 5×5×5 k-mesh, spin-polarised, 5 steps): 58 s on 16 vCPUs (AMD EPYC).", "r²SCAN single point, 3 runs (14 atoms, light settings): from 11 s (196 k-points) to 23 s (4×4×4 k-mesh, spin-polarised) on 4 vCPUs (AMD EPYC), summing to 53 s.", "r²SCAN single point, 6 runs (spin-polarised): from 16 s (14 atoms, 5×5×5 k-mesh) to 58 s (28 atoms, 72 k-points) on 16 vCPUs (AMD EPYC), summing to 4.3 min.", "r²SCAN relaxation, 2 runs (spin-polarised): 24 s (14 atoms, 72 k-points, 6 steps) and 40 s (28 atoms, 36 k-points, 5 steps) on 16 vCPUs (AMD EPYC).", "r²SCAN single point with band energies, 2 runs (28 atoms, 72 k-points, spin-polarised): 68 s (bands at 25 k-points) and 84 s (bands at 97 k-points) on 16 vCPUs (AMD EPYC).", "Together these used 2.8 vCPU-hours."]}}